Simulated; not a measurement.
{"formula": "Cr2MnCo", "space_group": "P4mm", "property": "optical response and colour of a metal", "method": {"name": "r²SCAN", "program": "dft", "known_error": "In our tests on 21 metals, its reflectance near 633 nm missed the measured one by 4 percentage points in the median, but by 19 to 28 in copper, TiN and AuAl₂, and in an earlier test by 38 in VN."}, "notes": ["The spectrum is that of independent particles, without local fields or spin–orbit coupling. The free electrons' damping isn't calculated, but taken as 0.1 eV. The transitions between bands are smeared by 0.1 eV, and their lifetimes, which would smooth peaks and dips, are left out.", "A reflectance is a flat surface's at normal incidence, and the colour is that of its mirror reflection in daylight. They and ε are means over polarisations. The film is free-standing and has that mean ε, and the sunlight is AM1.5G. The sphere is far smaller than the wavelength, and a value for a range is a mean over photon energy. The dip is the lowest clear local minimum from 390 to 750 nm, and its place is only rough.", "These are the figures of the magnetic order that is given, and can change much with that order. The plasma energy and colour can be far off if the moments are false.", "The lowest plasmon is taken as the first energy at which ε₁ rises through zero with an ε₂ under 2, or under 5 if that zero is sharp. The strongest peak of energy loss can lie far higher. Over 8 eV ε₁ often grazes zero, so the plasmon can be many eV wide, and another zero could have counted. Its energy hasn't been tested against measurement.", "The remaining notes are on the crystal's structure and ground state.", "r²SCAN puts the magnetic metals Cr, Fe and Co too low in energy beside many of their compounds, so one that has been made can seem unstable, most of all where that element is among its competing phases.", "r²SCAN can give a metal moments that are too large, or that the real one lacks, and can choose the wrong order.", "r²SCAN's large moments on Cr made several metals' volumes over 5% too large in our tests."], "structure": {"cell": {"a": 2.938, "c": 5.753}, "sites": [["Cr", "1a", 0, 0, 0], ["Cr", "1b", 0.5, 0.5, 0.2595], ["Mn", "1a", 0, 0, 0.5216], ["Co", "1b", 0.5, 0.5, 0.767]], "relaxed_in": "r²SCAN", "starting_structure": "a calculated one from the Alexandria database"}, "values": {"unscreened_plasma_energy_of_free_electrons_eV": 2.04, "least_unscreened_plasma_energy_over_polarisations_eV": 1.97, "polarisation_of_plasmon_and_onset": "none, as they are those of the mean ε", "lowest_plasmon_eV": 9.45, "interband_onset_eV": null, "reflectance_percent": {"450 nm": 55, "550 nm": 53, "633 nm": 56, "650 nm": 56}, "permittivity_at_633_nm": {"ε1": 12, "ε2": 29}, "dip_in_reflectance": {"wavelength_nm": 540, "reflectance_percent": 53}, "interband_ε2": {"0.5 eV": 29, "0.75 eV": 26, "1 eV": 31, "1.25 eV": 27, "1.5 eV": 34, "2 eV": 29, "3 eV": 28, "5 eV": 8.7}, "colour_CIELAB": {"L*": 78, "a*": 2, "b*": -1, "C*": 2}, "sunlight_absorbed_by_an_opaque_piece_percent": 44, "daylight_through_a_10_nm_film_percent": 16, "width_of_hyperbolic_range_eV": 0.0, "absorption_of_a_small_sphere_in_water_um2_per_um3": {"400 to 700 nm": 8.2, "700 to 1350 nm": 2.9}, "mean_interband_ε2_from_800_to_2500_nm": 29}, "ground_state": {"method": "r²SCAN", "program": "dft", "energy_above_hull_meV_per_atom": 93, "magnetic_order": "ferrimagnetic"}, "notes_on_the_results": {"notes": ["The free electrons' plasma energy is 2.04 eV (2.1 across c and 2.0 along c). The mean ε₁ first rises through zero at 0.26 eV, but with an ε₂ of 55 that is too damped to count as a plasmon. The lowest zero that is sharp, or has little loss, is the plasmon at 9.45 eV.", "Up to 8 eV, the mean ε₂ of the transitions between bands has a local peak of 34 at 1.5 eV. It is already over 1 at 0.3 eV, the lowest energy that is looked at, so no onset is given. A clear window, in which it stays under 1 just above the plasmon, is looked for only where the plasmon lies under 5 eV.", "At 633 nm, depending on the polarisation, it reflects 55% across c and 58% along c, a contrast of 3 points.", "The absorption of a small sphere of it in water has no strong, clear peak between 0.5 and 5 eV, but rises to 51 μm² per μm³ by 5 eV. The sphere's plasmon needs ε₁ near −3.5 and a small ε₂.", "From 2.98 eV to 3.19 eV, ε₁ is negative for one polarisation and positive for another. But to count as hyperbolic it has to be larger in size than ε₂ in both, and no such range is 0.05 eV wide. Within that stretch it comes nearest at 3.10 eV, where ε is 2.8 + 28i across c and −2.5 + 27i along c."]}, "run_times": {"this_property": ["r²SCAN single point with independent-particle optics (4 atoms, 4,096 k-points, 70 bands, k·p interpolation between the k-points, spin-polarised): 4.6 min on 4 vCPUs (Intel Xeon)."]}}